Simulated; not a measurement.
{"formula": "AgCd2InS4", "space_group": "Cm", "property": "large polarons", "method": {"name": "r²SCAN+rVV10, by Fröhlich's model and Feynman's solution of it, from the band masses, the Born charges and the vibrations at Γ, with the response to a field in r²SCAN", "program": "dft", "known_error": "In our tests on six simple semiconductors and halides, the electrons' coupling lay within 20% of the value that follows from measurements in five (listed by Devreese, arXiv:cond-mat/0004497) and was half of it in CuCl (whose measured phonon we took from memory), and holes, edges of d or f bands and compounds of Pb, Bi or Po weren't tested."}, "notes": ["Spin–orbit coupling is left out. Where an edge is made of the levels of In, other than s levels, it can change that carrier's mass severalfold, and the other values change with the mass.", "Masses are in electron masses, at the polar phonons' energy from each band edge, and α is the Fröhlich coupling. The model leaves out short-range forces, which can trap a carrier whatever its α.", "The remaining notes are on the crystal's structure and ground state.", "r²SCAN+rVV10 puts Cu's and Ag's filled d levels too high, so such a compound's gap is typically 0.6 to 1.1 eV too narrow, and can close."], "caution": "Some of these results are doubtful; see the notes after them.", "values": {"electron_frohlich_coupling": 0.477, "electron_polaron_binding_meV": 15, "electron_polaron_mass_m_e": 0.15, "hole_frohlich_coupling": 1.35, "hole_polaron_binding_meV": 42, "hole_polaron_mass_m_e": 1.1, "mean_longitudinal_polar_phonon_meV": 31}, "structure": {"cell": {"a": 15.053, "b": 4.11, "c": 7.151, "beta": 116.96}, "sites": [["Ag", "2a", 0, 0, 0], ["Cd", "2a", 0.2413, 0, 0.5728], ["Cd", "2a", 0.7507, 0, 0.0965], ["In", "2a", 0.4919, 0, 0.5238], ["S", "2a", 0.1868, 0, 0.1893], ["S", "2a", 0.4279, 0, 0.7795], ["S", "2a", 0.6784, 0, 0.6935], ["S", "2a", 0.9433, 0, 0.2934]], "relaxed_in": "r²SCAN+rVV10", "starting_structure": "a calculated one from the Materials Project"}, "ground_state": {"method": "r²SCAN+rVV10", "program": "dft", "energy_above_hull_meV_per_atom": 27, "magnetic_order": "none"}, "notes_on_the_results": {"notes": ["ε∞ is 6.15 and ε₀ is 9.67, and 1/ε∞ − 1/ε₀, as a mean over directions, is 0.0592. The longitudinal polar modes that screen most lie between 18 and 42 meV.", "Electrons, at Γ: the conductivity mass is 0.14, and α uses ⟨√m⟩² = 0.14. Summed over the polar modes, α is 0.48, and with a mean phonon of 31 meV the length √(ħ/2mω) is 30.3 Å. The polaron is bound by 14.6 meV, and its mass is 0.15.", "Holes, at Γ: the conductivity mass is 0.71, and α uses ⟨√m⟩² = 1.1. Summed over the polar modes, α is 1.35, and with a mean phonon of 30 meV the length √(ħ/2mω) is 10.9 Å. The polaron is bound by 41.5 meV, and its mass is 1.1. With the band's anisotropy, the coupling adds to the polaron's mass, to first order, as α = 2.38 would in a round band. By direction and band, the masses run from about 0.15 to 15 or more, so one mass stands for them only roughly. The band is no ellipsoid, and by a rough estimate its warping could change the polaron's mass by a tenth to a fifth. At 0.47 Å⁻¹ from this edge the band is still within 0.04 eV of it, so these carriers' values are rough.", "Each band within 0.12 eV of an edge is calculated out to 0.4 Å⁻¹ from it, and interpolated smoothly between the calculated directions. The conductivity mass is from the carriers' mean squared speed in those bands, by Boltzmann's weights. Their kT is set to two fifths of the phonons' energy, so that a parabolic band's current would be carried at that energy.", "For the coupling and the range of masses, a band is taken as a parabola in each direction, which understates α and the polaron's mass where it flattens further out. Where it doesn't reach the phonons' energy, the parabola is fitted where it comes nearest to that, and is rough. In the coupling, a split-off band counts by its Boltzmann factor at 300 K, or is left out if it's over 0.04 eV away and flat in some direction. A polaron's mass is the conductivity mass times the factor that Feynman's whole solution gives for the ellipsoid that best fits its band.", "With so narrow a calculated gap, ε∞ and a light band's mass can be far off, and the polarons' values with them."]}, "run_times": {"this_property": ["r²SCAN+rVV10 finite-difference Γ-point phonons with their ground state (8 atoms, 192 k-points): 3.1 min on 16 vCPUs (AMD EPYC).", "r²SCAN DFPT permittivity and Born charges with their ground state (8 atoms, 192 k-points, further k-points of its own for the field's response): 6 s on one H100 GPU.", "r²SCAN+rVV10 single point with band energies (8 atoms, 135 k-points, bands at 105 k-points): 11 s on 16 vCPUs (AMD EPYC).", "r²SCAN+rVV10 single point with band energies (8 atoms, 135 k-points, bands at 169 k-points): 1.9 min on 4 vCPUs (Intel Xeon).", "Together these used 60 vCPU-minutes and 6 s of an H100."]}}